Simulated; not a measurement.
{"material": "amorphous Zr₅₆Hf₂₃La₁₃Si₈ oxide", "nominal_atomic_percent": {"Hf": 7.84, "La": 4.43, "O": 65.93, "Si": 2.73, "Zr": 19.08}, "how_its_cells_were_made": "The learned potential PET-MAD-S 1.6 cooled 6 melts of about 101 atoms (starting temperature 4000 to 4300 K) at 88 to 94 K/ps, with its pressure corrected to DFT's, to 45% of their starting temperature, and then to 300 K in a few ps. VASP, in r²SCAN+rVV10 without spin, then relaxed each glass's atoms and volume at 0 K. Springs kept the hot anions from pairing. So fast a quench leaves more disorder than a real glass has, and the composition may really crystallise or unmix.", "cell": "Number 3 of 6. One cell's values scatter about the glass's.", "atoms_in_the_cell": {"Hf": 8, "La": 6, "O": 67, "Si": 2, "Zr": 19}, "structure": {"method": "A learned potential's quench, last relaxed in r²SCAN+rVV10 by our DFT code.", "cubic_cell_side_angstrom": 11.058, "positions_angstrom": {"Hf": [[10.63, 9.27, 0.35], [9.32, 0.85, 9.06], [8.96, 6.48, 9.14], [9.69, 2.43, 6.33], [1.82, 0.07, 9.73], [1.53, 1.45, 6.81], [4.24, 2.95, 9.25], [7.94, 0.22, 1.4]], "La": [[4.37, 3.73, 5.05], [6.26, 0.34, 7.23], [9.59, 9.23, 6.74], [1.02, 3.63, 3.95], [1.02, 7.92, 3.54], [4.89, 6.43, 9.0]], "O": [[8.22, 10.45, 8.29], [10.2, 10.89, 1.65], [3.97, 10.96, 2.76], [1.87, 6.57, 0.01], [2.76, 7.66, 5.86], [0.69, 8.64, 7.29], [8.92, 1.59, 2.72], [7.17, 7.3, 9.52], [8.96, 5.78, 0.06], [7.4, 10.11, 3.02], [0.17, 1.59, 5.2], [2.27, 2.06, 8.79], [10.61, 0.72, 7.52], [2.19, 5.26, 5.02], [3.34, 3.46, 2.66], [2.38, 10.83, 7.73], [3.23, 7.65, 2.23], [8.19, 2.11, 7.89], [6.07, 1.05, 4.92], [3.98, 2.87, 0.19], [10.85, 0.07, 10.19], [6.14, 3.6, 3.5], [1.21, 5.34, 2.25], [5.59, 8.38, 3.89], [8.81, 0.94, 5.24], [3.05, 4.58, 9.48], [4.6, 10.19, 5.81], [10.4, 2.72, 9.75], [4.12, 5.52, 6.75], [7.85, 3.43, 5.69], [7.06, 7.52, 1.86], [2.68, 2.27, 5.5], [6.19, 10.38, 0.12], [4.73, 5.26, 1.23], [10.13, 8.1, 9.67], [9.82, 9.49, 4.25], [10.01, 3.75, 1.24], [10.63, 7.6, 1.51], [6.9, 3.6, 0.58], [1.19, 10.41, 3.88], [5.06, 9.91, 8.7], [5.18, 7.91, 7.19], [1.5, 9.44, 1.47], [9.45, 6.77, 7.2], [0.67, 1.69, 2.61], [10.13, 4.12, 5.18], [6.92, 5.65, 6.75], [8.44, 4.53, 8.84], [9.94, 6.97, 4.35], [5.75, 4.27, 9.21], [1.3, 9.16, 10.13], [3.04, 7.93, 8.9], [0.45, 3.16, 7.26], [6.37, 1.33, 2.19], [4.91, 7.87, 0.13], [8.57, 9.54, 0.36], [10.98, 5.64, 9.54], [7.57, 8.54, 5.58], [5.26, 2.64, 7.28], [5.28, 1.19, 9.57], [1.6, 5.84, 7.57], [3.53, 10.43, 10.72], [1.15, 3.78, 0.07], [7.46, 6.33, 4.25], [8.66, 1.5, 10.99], [1.7, 1.09, 0.41], [4.81, 5.95, 4.15]], "Si": [[2.64, 6.08, 6.32], [5.02, 10.74, 10.1]], "Zr": [[3.52, 9.11, 7.17], [10.33, 0.33, 3.79], [8.19, 8.21, 3.69], [8.91, 5.69, 5.51], [1.07, 4.01, 9.01], [10.86, 1.89, 0.69], [2.09, 0.16, 2.28], [5.85, 7.02, 5.55], [10.97, 5.68, 0.71], [5.08, 6.88, 2.43], [5.38, 3.09, 1.68], [7.44, 2.15, 4.0], [5.44, 10.43, 3.92], [2.89, 8.29, 0.3], [6.92, 8.39, 0.1], [2.81, 4.56, 0.97], [6.94, 3.82, 7.61], [0.98, 7.47, 8.78], [8.6, 3.77, 10.79]]}}, "density": {"method": "The volume that VASP's r²SCAN+rVV10 gave after the learned potential's quench.", "known_error": "It was 4% from the measured density (root mean square) in 45 oxide glasses and dense films.", "g_per_cm3": 6.29}, "thermal_conductivity": {"method": "Calculated by the harmonic theory of Allen and Feldman, in r²SCAN+rVV10 without spin, by our plane-wave PAW DFT code. That relaxed the cell's atoms again at its volume, to 0.003 eV/Å, and found its force constants by perturbation theory, at 500 eV and Γ. They were interpolated to 4×4×4 wavevectors, with the long-ranged forces of the Born charges. A mode's diffusivity sums its couplings to the others by the heat flux, and we gave that sum's delta function a Gaussian's standard deviation of 1.1 meV, which is four spacings of the lower half of the modes. The modes have Bose–Einstein statistics, and the structure is frozen at every temperature. Anharmonicity, the long free paths of sound waves, any electrons' heat and a film's interfaces are left out.", "known_error": "It usually reads low, and it failed its check on films. For about 55 bulk oxide glasses at room temperature, it gave a median 0.8 of the measured value, and 0.65 to 1.1 for eight in ten. About a quarter of those were measured as diffusivities, which we multiplied by our own heat capacities. For 19 oxide and nitride films the median was 0.8 too, but that range was 0.5 to 1.6, and it predicted the changes between one laboratory's films no better than assuming none. In–Zn and In–Ga–Zn oxides read 0.45 to 0.75, and no oxide of Hf or Zr could be checked. Other temperatures are nearly unchecked, and the cold values can be much lower still, as Si₃N₄'s was at 100 K.", "at_300_k_w_per_m_k": 0.794, "along_x_y_and_z_at_300_k_w_per_m_k": [0.821, 0.799, 0.761], "by_temperature_w_per_m_k": {"100 K": 0.389, "150 K": 0.545, "200 K": 0.658, "250 K": 0.738, "300 K": 0.794, "400 K": 0.863, "500 K": 0.901, "600 K": 0.924}}, "dielectric_response": {"method": "Perturbation theory in r²SCAN+rVV10 by our DFT code, on a shifted 2×2×2 mesh, with the ions' part from the harmonic modes at Γ. One soft mode can dominate that part in a cell.", "known_error": "These weren't themselves checked against measurements. In 356 oxide cells both constants were a median 2% above those of a method in VASP, whose static constant erred by about 25% against measured oxides. That one was 1.6 to 1.8 times too high for five of nine films with much La or Zr, and only 0.4 to 0.6 of the four highest measured constants, those of Nb₂O₅, SrTa₂O₆, LaLuO₃ and a bismuth borate.", "electronic_dielectric_constant": 4.32, "static_dielectric_constant": 23.3, "mean_born_charges_e": {"Hf": 4.94, "La": 4.3, "O": -2.49, "Si": 3.46, "Zr": 4.98}}, "run_times": ["r²SCAN+rVV10 relaxation, perturbation theory with a field and Allen–Feldman sums in our DFT code (102 atoms): 708 s on 16 vCPUs (AMD EPYC)."]}